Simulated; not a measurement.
{"formula": "BiSc6O12", "space_group": "R-3", "property": "Raman spectrum", "method": {"name": "harmonic modes at Γ, from force constants by displacements in r²SCAN", "program": "The DFT code, with our own scripts for the modes and their symmetries", "known_error": "In our tests on 8 metals, half of 23 measured Raman lines were met within 2.1%, but three were 13 to 15% off."}, "notes": ["Only a few kinds of bond are examined in naming a mode's motion, so it may also stretch others.", "The lines' areas aren't calculated.", "Scattering by magnons is left out.", "The k-points can move a metal's low modes far: in our tests a denser mesh raised one by half in one metal, and made a large imaginary one real in another.", "The vibrations are calculated without spin–orbit coupling, which can shift them with such heavy atoms.", "The remaining notes are on the crystal's structure and ground state.", "r²SCAN can give a metal moments that are too large, or that the real one lacks, and can choose the wrong order."], "caution": "Some of these results are doubtful; see the notes after them.", "structure": {"cell": {"a": 9.409, "c": 8.756}, "sites": [["Bi", "3a", 0, 0, 0], ["Sc", "18f", 0.0328, 0.2478, 0.642], ["O", "18f", 0.0246, 0.202, 0.8799], ["O", "18f", 0.0253, 0.2124, 0.3925]], "relaxed_in": "r²SCAN", "starting_structure": "a calculated one from the Alexandria database"}, "values": {"lines_allowed_by_symmetry": 18, "strongest_line_cm-1": null, "strongest_line_percent_of_area": null, "strongest_line_efficiency_1e-9_per_cm_per_sr": null, "total_efficiency_1e-9_per_cm_per_sr": null, "lines": [{"frequency_cm-1": 126, "symmetry": "Ag", "kinetic_energy_and_motion": "Sc 69%, O 31%"}, {"frequency_cm-1": 152, "symmetry": "Eg", "kinetic_energy_and_motion": "Sc 66%, O 34%"}, {"frequency_cm-1": 200, "symmetry": "Ag", "kinetic_energy_and_motion": "Sc 66%, O 34%"}, {"frequency_cm-1": 218, "symmetry": "Eg", "kinetic_energy_and_motion": "Sc 75%, O 25%"}, {"frequency_cm-1": 243, "symmetry": "Ag", "kinetic_energy_and_motion": "Sc 79%, O 21%"}, {"frequency_cm-1": 266, "symmetry": "Eg", "kinetic_energy_and_motion": "Sc 51%, O 49%"}, {"frequency_cm-1": 283, "symmetry": "Eg", "kinetic_energy_and_motion": "O 62%, Sc 38%"}, {"frequency_cm-1": 290, "symmetry": "Ag", "kinetic_energy_and_motion": "Sc 58%, O 42%"}, {"frequency_cm-1": 331, "symmetry": "Eg", "kinetic_energy_and_motion": "O 58%, Sc 42%; stretches Sc–O"}, {"frequency_cm-1": 354, "symmetry": "Ag", "kinetic_energy_and_motion": "O 86%"}, {"frequency_cm-1": 389, "symmetry": "Eg", "kinetic_energy_and_motion": "O 82%, Sc 18%"}, {"frequency_cm-1": 433, "symmetry": "Eg", "kinetic_energy_and_motion": "O 93%; stretches Sc–O"}, {"frequency_cm-1": 435, "symmetry": "Ag", "kinetic_energy_and_motion": "O 96%; stretches Sc–O"}, {"frequency_cm-1": 454, "symmetry": "Ag", "kinetic_energy_and_motion": "O 96%; stretches Sc–O"}, {"frequency_cm-1": 504, "symmetry": "Ag", "kinetic_energy_and_motion": "O 96%; stretches Sc–O"}, {"frequency_cm-1": 519, "symmetry": "Eg", "kinetic_energy_and_motion": "O 99%; stretches Bi–O and Sc–O"}, {"frequency_cm-1": 619, "symmetry": "Eg", "kinetic_energy_and_motion": "O 98%; stretches Sc–O"}, {"frequency_cm-1": 659, "symmetry": "Ag", "kinetic_energy_and_motion": "O 99%; stretches Bi–O and Sc–O"}], "optical_modes_by_where_symmetry_allows_them": {"Raman": "9Ag + 9Eg", "infrared": "9Au + 9Eu"}}, "ground_state": {"method": "r²SCAN", "program": "dft", "energy_above_hull_meV_per_atom": 73, "magnetic_order": "ferromagnetic", "kind_of_order_is_decided_in_this_method": false}, "notes_on_the_results": {"notes": ["In r²SCAN the crystal has no gap, so any laser would be in resonance.", "A separate calculation of its harmonic spectrum, by frozen waves, found no imaginary mode at its own wavevectors.", "The remaining notes are on the crystal's structure and ground state.", "The magnetic order is undecided, since the lowest states are too close to rank with confidence.", "The ground state's Fermi level lies about 0.2 eV below a gap of about 2.8 eV, with 1 hole between them for every 19 atoms. The crystal's carriers and moments are those of holes in its anions' p bands. A functional without exact exchange spreads such holes too far, and so can a hybrid on the same symmetric structure. A real crystal would probably trap them, on single anions or in bonds between two, and not be a magnetic metal."]}, "run_times": {"this_property": ["r²SCAN finite-difference Γ-point phonons with their ground state (19 atoms, 448 k-points, spin-polarised): 27 min on 16 vCPUs (AMD EPYC)."]}}